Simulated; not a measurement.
{"material": "amorphous Ta₂O₅", "defect": "Ni in place of Ta", "method": "These results are calculated by density functional theory, in the hybrid HSE06 unless a key names another functional. The film is modelled by 6 periodic cells, with no surface, which were chosen from 8 for a low energy and a wide gap. First the learned potential PET-MAD-S 1.6 quenched them from the melt at about 70 K/ps, with springs to keep hot anions from pairing. r²SCAN then aged each by keeping whichever of over 100 local disturbances lowered it, and r²SCAN+rVV10 relaxed it to zero stress. Plain r²SCAN then relaxed its atoms once more. Each site is a random Ta atom of a cell. The film only relaxes about the defect, and isn't melted or annealed with it, so an impurity that was there during growth may be bonded otherwise. Our plane-wave PAW DFT code relaxed each charge at fixed volume and spin, first in r²SCAN (500 eV) from distorted starts and from the neighbouring charges' structures, and then in HSE06 (450 eV) from the best of those, and at some sites also from the bond that two holes make in the cell with nothing added, at Γ. Spin–orbit coupling and zero-point motion are left out. Charged cells have Kumagai and Oba's correction, and vertical levels that of Gake et al., both in our own code, with the film's dielectric constants from perturbation theory in r²SCAN, at Γ in one to three of its cells. A carrier that is trapped away from the defect gets a point charge of its own, even in a neutral cell. Where such a neutral has one pair and no spin, the defect's point charge is shifted by the dipole of the ions' moves. With a distant carrier the correction is rough, and can be off by more than the error stated below.", "known_error": "In our tests, mostly on vacancies, H and main-group guests in oxides and nitrides, a site's thermodynamic level in HSE06 moved by 0.05 eV in VASP at the same structures (root mean square), by 0.2 in a cell four times as large, and by 0.2 with 60% more starts, which moved a mean of six sites by 0.1. Most hardly moved, and a few by 1 eV or more. Those starts moved HSE06's vertical levels by 0.4 eV, and formation energies in both HSE06 and r²SCAN by 0.2, apart from two sites in Si₃N₄. Where we compared them, HSE06's gaps of such cells lay from about 1.5 eV under measured ones (SiO₂ and AlN) to about 1 over (Nb₂O₅), so whether a level near an edge is in a real film's gap isn't settled.", "check_against_measurements": "In HSE06, eleven vertical levels in amorphous oxides were 0.9 eV from measured absorption, photoemission and detrapping energies (root mean square), which misses our bar of 0.6, though an absorption also has the attraction that these leave out. The error in a change was 1.2 eV, against 2.1 for predicting none. HSE06's thermodynamic levels in two silicate glasses failed against redox potentials in melts: under 80% of pairs were in order, and changes were worse than predicting none. A melt compensates each charge and these cells don't, and the errors follow the defect's charge, by about 1 eV for each unit.", "definitions": "A level is the Fermi level at which two relaxed charges are equal in energy, whatever barrier lies between them. A vertical level keeps the atoms of its first charge, and has no attraction between electron and hole. Each method's edges are its own highest filled and lowest empty levels of the same cell with nothing added. They can be tail states, and they and the film's own traps can lie on the miscoordinated atoms that a fast quench leaves. U is the level at which a charge gains an electron less that at which it loses one. It is given only at sites where every carrier is on or beside the defect, and the spin on the Ni changes in both steps with no bond between anions made or broken, so its mean needn't be the difference of the mean levels. A carrier counts as spread if under about half of it lies in a sphere of 15 atoms' volume. So small a cell can't hold a shallow, hydrogen-like state. A state with no unpaired electron is spin-restricted. Some vertical levels' final states were also tried with two unpaired electrons, of parallel or opposed spins, and the lowest that is on or beside the defect counts. Each method has its own state of each charge, which is the lowest that it found before any correction, except that one with a spread carrier has to be 0.7 eV lower to count, and one with a carrier trapped elsewhere 0.5 eV. Charges that weren't tried can be lower, as the film itself can trap further carriers. A bond is any contact within 0.45 Å of the covalent radii's sum that no third atom bridges at over 80°. But two cations, or two anions, that have two N or O neighbours in common count as bonded only if they share a filled orbital near the gap. Formation energies have the Fermi level at the method's own valence edge, and exchange atoms with fcc Ni and bcc Ta. They leave out what the glass itself gained, where undoing the defect shows a gain. If the Ni held all the change, its formal valence would be the charge plus 5.", "charges_tried": ["0", "−1", "−2", "−3", "−4"], "sites": 6, "levels": [{"charges": "0/−1", "above_valence_edge_in_hse06_ev": null, "below_conduction_edge_in_hse06_ev": null, "above_valence_edge_by_site_in_hse06_ev": [1.6, 1.33, 2.4, null, null, null], "above_valence_edge_where_all_carriers_are_on_or_beside_the_defect_in_hse06_ev": null, "above_valence_edge_in_r2scan_ev": null, "notes_on_hse06": ["At 1 of the 6 sites a carrier lies mainly on the film's atoms beyond the defect's first neighbours at charge 0, in a trap that the film has anyway or that the defect made.", "At 1 of the 6 sites the spin changes on the atoms beside the Ni, and hardly on the Ni itself.", "At 1 of the 6 sites there is no value, as at charge 0 and −1 two holes may do better in the bond that they make in the cell with nothing added, which the search didn't settle.", "At 1 of the 6 sites there is no value, as at charge −1 two holes may do better in the bond that they make in the cell with nothing added, which the search didn't settle.", "At 1 of the 6 sites there is no value, as at charge 0 two holes may do better in the bond that they make in the cell with nothing added, which the search didn't settle."]}, {"charges": "−1/−2", "above_valence_edge_in_hse06_ev": null, "below_conduction_edge_in_hse06_ev": null, "above_valence_edge_by_site_in_hse06_ev": [1.6, 2.0, 1.62, null, null, 2.59], "above_valence_edge_in_r2scan_ev": null, "notes_on_hse06": ["At 2 of the 6 sites there is no value, as at charge −1 two holes may do better in the bond that they make in the cell with nothing added, which the search didn't settle.", "At 1 of the 6 sites the spin changes on the atoms beside the Ni, and hardly on the Ni itself.", "At 1 of the 6 sites neither charge is the lowest anywhere in the gap."]}, {"charges": "−2/−3", "above_valence_edge_in_hse06_ev": {"mean": 2.04, "standard_deviation": 0.19, "sites": 6}, "below_conduction_edge_in_hse06_ev": {"mean": 2.85, "standard_deviation": 0.18, "sites": 6}, "above_valence_edge_by_site_in_hse06_ev": [2.36, 1.9, 1.96, 2.16, 1.94, 1.91], "above_valence_edge_in_r2scan_ev": {"mean": 1.75, "standard_deviation": 0.16, "sites": 6}, "notes_on_hse06": ["At 2 of the 6 sites the spin changes on the atoms beside the Ni, and hardly on the Ni itself."]}, {"charges": "−3/−4", "above_valence_edge_in_hse06_ev": {"mean": 4.86, "standard_deviation": 0.35, "sites": 6}, "below_conduction_edge_in_hse06_ev": {"mean": 0.03, "standard_deviation": 0.33, "sites": 6}, "above_valence_edge_by_site_in_hse06_ev": [4.76, 4.65, 5.03, 5.12, 5.27, 4.33], "above_valence_edge_where_all_carriers_are_on_or_beside_the_defect_in_hse06_ev": {"mean": 4.9, "standard_deviation": 0.51, "sites": 3}, "above_valence_edge_in_r2scan_ev": {"mean": 3.91, "standard_deviation": 0.36, "sites": 6}, "notes_on_hse06": ["At 3 of the 6 sites a carrier lies mainly on the film's atoms beyond the defect's first neighbours at charge −4, in a trap that the film has anyway or that the defect made.", "At 3 of the 6 sites it lies above the conduction edge, so charge −4 is at best metastable."]}, {"charges": "0/−2", "above_valence_edge_in_hse06_ev": null, "below_conduction_edge_in_hse06_ev": null, "above_valence_edge_by_site_in_hse06_ev": [1.6, 1.66, 2.01, null, 1.78, null], "above_valence_edge_where_all_carriers_are_on_or_beside_the_defect_in_hse06_ev": null, "above_valence_edge_in_r2scan_ev": null, "notes_on_hse06": ["At 2 of the 6 sites there is no value, as at charge 0 two holes may do better in the bond that they make in the cell with nothing added, which the search didn't settle.", "At 1 of the 6 sites a carrier lies mainly on the film's atoms beyond the defect's first neighbours at charge 0, in a trap that the film has anyway or that the defect made."]}, {"charges": "−1/−3", "above_valence_edge_in_hse06_ev": null, "below_conduction_edge_in_hse06_ev": null, "above_valence_edge_by_site_in_hse06_ev": [1.98, 1.95, 1.79, null, null, 2.25], "above_valence_edge_in_r2scan_ev": null, "notes_on_hse06": ["At 2 of the 6 sites there is no value, as at charge −1 two holes may do better in the bond that they make in the cell with nothing added, which the search didn't settle."]}, {"charges": "0/−3", "above_valence_edge_in_hse06_ev": null, "below_conduction_edge_in_hse06_ev": null, "above_valence_edge_by_site_in_hse06_ev": [1.85, 1.74, 1.99, null, 1.83, null], "above_valence_edge_where_all_carriers_are_on_or_beside_the_defect_in_hse06_ev": null, "above_valence_edge_in_r2scan_ev": null, "notes_on_hse06": ["At 2 of the 6 sites there is no value, as at charge 0 two holes may do better in the bond that they make in the cell with nothing added, which the search didn't settle.", "At 1 of the 6 sites a carrier lies mainly on the film's atoms beyond the defect's first neighbours at charge 0, in a trap that the film has anyway or that the defect made."]}], "vertical_levels": [{"from_charge": "0", "to_charge": "−1", "above_valence_edge_in_hse06_ev": null, "below_conduction_edge_in_hse06_ev": null, "above_valence_edge_by_site_in_hse06_ev": [null, 3.06, 4.66, null, 3.07, null], "notes_on_hse06": ["At 3 of the 6 sites there is no value, as a carrier lay away from the defect, the orbital nearest the gap wasn't the defect's, the changed state wasn't found on it, a calculation failed, or a relaxed state is in doubt. Any mean leaves such sites out."]}, {"from_charge": "−1", "to_charge": "0", "above_valence_edge_in_hse06_ev": null, "below_conduction_edge_in_hse06_ev": null, "above_valence_edge_by_site_in_hse06_ev": [null, 0.26, 0.1, null, null, 0.13], "notes_on_hse06": ["At 3 of the 6 sites there is no value, as a carrier lay away from the defect, the orbital nearest the gap wasn't the defect's, the changed state wasn't found on it, a calculation failed, or a relaxed state is in doubt. Any mean leaves such sites out."]}, {"from_charge": "−1", "to_charge": "−2", "above_valence_edge_in_hse06_ev": null, "below_conduction_edge_in_hse06_ev": null, "above_valence_edge_by_site_in_hse06_ev": [2.74, null, 2.87, null, null, null], "notes_on_hse06": ["At 4 of the 6 sites there is no value, as a carrier lay away from the defect, the orbital nearest the gap wasn't the defect's, the changed state wasn't found on it, a calculation failed, or a relaxed state is in doubt. Any mean leaves such sites out."]}, {"from_charge": "−2", "to_charge": "−1", "above_valence_edge_in_hse06_ev": {"mean": 0.41, "standard_deviation": 0.08, "sites": 4}, "below_conduction_edge_in_hse06_ev": {"mean": 4.44, "standard_deviation": 0.11, "sites": 4}, "above_valence_edge_by_site_in_hse06_ev": [0.38, 0.37, 0.52, null, 0.36, null], "notes_on_hse06": ["At 2 of the 6 sites there is no value, as a carrier lay away from the defect, the orbital nearest the gap wasn't the defect's, the changed state wasn't found on it, a calculation failed, or a relaxed state is in doubt. Any mean leaves such sites out."]}, {"from_charge": "−2", "to_charge": "−3", "above_valence_edge_in_hse06_ev": {"mean": 3.42, "standard_deviation": 0.17, "sites": 6}, "below_conduction_edge_in_hse06_ev": {"mean": 1.46, "standard_deviation": 0.2, "sites": 6}, "above_valence_edge_by_site_in_hse06_ev": [3.66, 3.43, 3.49, 3.45, 3.17, 3.34]}, {"from_charge": "−3", "to_charge": "−2", "above_valence_edge_in_hse06_ev": {"mean": 0.96, "standard_deviation": 0.14, "sites": 5}, "below_conduction_edge_in_hse06_ev": {"mean": 3.92, "standard_deviation": 0.17, "sites": 5}, "above_valence_edge_by_site_in_hse06_ev": [1.18, 0.9, 0.96, 0.97, 0.81, null], "notes_on_hse06": ["At 1 of the 6 sites there is no value, as a carrier lay away from the defect, the orbital nearest the gap wasn't the defect's, the changed state wasn't found on it, or a calculation failed. Any mean leaves such sites out."]}, {"from_charge": "−4", "to_charge": "−3", "above_valence_edge_in_hse06_ev": {"mean": 3.33, "standard_deviation": 0.68, "sites": 3}, "below_conduction_edge_in_hse06_ev": {"mean": 1.61, "standard_deviation": 0.66, "sites": 3}, "above_valence_edge_by_site_in_hse06_ev": [null, null, null, 3.52, 3.89, 2.57], "notes_on_hse06": ["At 3 of the 6 sites there is no value, as a carrier lay away from the defect, the orbital nearest the gap wasn't the defect's, the changed state wasn't found on it, or a calculation failed. Any mean leaves such sites out."]}], "u_by_charge_in_hse06_ev": {"−2": {"mean": 0.76, "sites": 1}, "−3": {"mean": 2.9, "standard_deviation": 0.46, "sites": 3}}, "states_in_hse06": [{"charge": "0", "sites_by_where_its_carriers_lie": null, "sites_where_it_is_the_lowest_of_the_charges_tried_somewhere_in_the_gap": 3, "sites_where_the_lowest_charge_is_unknown_as_one_has_no_energy": 3, "sites_by_unpaired_electrons": null, "sites_by_element_with_most_spin": null, "sites_with_a_new_bond_between_anions": null, "spin_on_the_added_Ni_where_the_state_has_unpaired_electrons": null, "bonds_of_the_added_Ni": null, "formation_energy_in_r2scan_ev": null}, {"charge": "−1", "sites_by_where_its_carriers_lie": null, "sites_where_it_is_the_lowest_of_the_charges_tried_somewhere_in_the_gap": 1, "sites_where_the_lowest_charge_is_unknown_as_one_has_no_energy": 3, "sites_by_unpaired_electrons": null, "sites_by_element_with_most_spin": null, "sites_with_a_new_bond_between_anions": null, "spin_on_the_added_Ni_where_the_state_has_unpaired_electrons": null, "bonds_of_the_added_Ni": null, "formation_energy_in_r2scan_ev": null}, {"charge": "−2", "sites_by_where_its_carriers_lie": {"on or beside the defect": 6}, "sites_where_it_is_the_lowest_of_the_charges_tried_somewhere_in_the_gap": 1, "sites_where_the_lowest_charge_is_unknown_as_one_has_no_energy": 3, "sites_by_unpaired_electrons": {"1": 4, "3": 2}, "sites_by_element_with_most_spin": {"Ni": 6}, "spin_on_the_added_Ni_where_the_state_has_unpaired_electrons": {"mean": 1.23, "standard_deviation": 0.5, "sites": 6}, "bonds_of_the_added_Ni": {"O": {"mean_number": 5.3, "mean_length_angstrom": 1.94}}, "formation_energy_in_r2scan_ev": null}, {"charge": "−3", "sites_by_where_its_carriers_lie": {"on or beside the defect": 6}, "sites_where_it_is_the_lowest_of_the_charges_tried_somewhere_in_the_gap": 3, "sites_where_the_lowest_charge_is_unknown_as_one_has_no_energy": 3, "sites_by_unpaired_electrons": {"2": 6}, "sites_by_element_with_most_spin": {"Ni": 6}, "spin_on_the_added_Ni_where_the_state_has_unpaired_electrons": {"mean": 1.75, "standard_deviation": 0.02, "sites": 6}, "bonds_of_the_added_Ni": {"O": {"mean_number": 5.3, "mean_length_angstrom": 2.03}}, "formation_energy_in_r2scan_ev": null}, {"charge": "−4", "sites_by_where_its_carriers_lie": {"some trapped elsewhere in the film": 3, "on or beside the defect": 3}, "sites_where_it_is_the_lowest_of_the_charges_tried_somewhere_in_the_gap": 2, "sites_where_the_lowest_charge_is_unknown_as_one_has_no_energy": 3, "sites_by_unpaired_electrons": {"1": 5, "3": 1}, "sites_by_element_with_most_spin": {"Ni": 6}, "the_guests_spin_and_bonds_are_of": "the 3 of these sites with no carrier elsewhere", "spin_on_the_added_Ni_where_the_state_has_unpaired_electrons": {"mean": 1.0, "standard_deviation": 0.01, "sites": 3}, "bonds_of_the_added_Ni": {"O": {"mean_number": 3.7, "mean_length_angstrom": 1.99}}, "formation_energy_in_r2scan_ev": null}], "film": {"cells": 6, "atoms_in_a_cell": {"O": 75, "Ta": 30}, "atoms_of_all_its_cells_by_number_of_bonds_in_r2scan": {"O": {"2": 305, "3": 144, "4": 1}, "Ta": {"4": 2, "5": 50, "6": 109, "7": 18, "8": 1}}, "density_in_r2scan_rvv10_g_per_cm3": 7.66, "static_dielectric_constant_in_r2scan": 22.49, "electronic_dielectric_constant_in_r2scan": 4.44, "gap_in_hse06_ev": 4.88, "gap_in_r2scan_ev": 3.78, "cells_found_to_trap_one_hole_stably_with_nothing_added_in_hse06": "6 of 6", "level_of_that_hole_above_valence_edge_in_hse06_ev": {"mean": 1.01, "standard_deviation": 0.08, "sites": 6}, "cells_found_to_trap_one_electron_stably_with_nothing_added_in_hse06": "6 of 6", "level_of_that_electron_above_valence_edge_in_hse06_ev": {"mean": 4.6, "standard_deviation": 0.14, "sites": 6}}, "run_times": ["a batch of r²SCAN relaxations in our DFT code, 159 runs (105 atoms): 13 to 1,457 s each on 16 vCPUs (AMD EPYC, Intel Xeon).", "a batch of HSE06 relaxations in our DFT code, 54 runs (105 atoms): 38 to 4,240 s each on 16 vCPUs (AMD EPYC).", "a batch of HSE06 single points in our DFT code, 6 runs (105 atoms): 364 to 856 s each on 16 vCPUs (AMD EPYC).", "a further HSE06 relaxation in our DFT code, 5 runs (105 atoms): 87 to 299 s each on 16 vCPUs (Intel Xeon).", "a further r²SCAN relaxation in our DFT code (105 atoms): 44 s on 16 vCPUs (Intel Xeon).", "a further HSE06 single point in our DFT code, 4 runs (105 atoms): 149 to 458 s each on 8 vCPUs (Intel Xeon).", "a further r²SCAN relaxation in our DFT code, 2 runs: 26 to 36 s each on 8 vCPUs (Intel Xeon).", "a further HSE06 relaxation in our DFT code, 2 runs: 78 to 104 s each on 8 vCPUs (Intel Xeon)."]}